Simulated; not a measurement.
{"formula": "RbV2MoO8", "space_group": "P-1", "property": "relaxed structure and formation energy", "method": {"name": "r²SCAN+U (U = 1 eV on V and 2.7 eV on Mo)", "program": "dft", "known_error": "On oxides and halides with a U in our tests, it missed measured formation enthalpies by 0.03 eV per atom and volumes by 1% on average. Its competing phases and elements may have used any of our builds. Put on one zero, their energies agreed within 0.13 meV per atom in nine of ten, but about one magnetic run in fifty ended in another state."}, "notes": ["A learned potential took the relaxation's first steps, and DFT finished it. No distortion of lower symmetry was looked for, except any that an order of spins or orbitals brings, so the crystal may be unstable against one.", "The energies of the metals with a U, and of O₂, F₂ and Cl₂, each have a shift that is fitted to measured formation enthalpies.", "A label such as O1 counts that element's sites, in the structure's order.", "The formation energy is relative to bcc Rb, V's fitted energy, Mo's fitted energy and O₂'s fitted energy.", "Our list of phases has no other structure of this formula, so none was compared.", "Its gap is called direct or indirect in the zone of the magnetic cell, which is twice as large as the crystal's primitive cell and folds its bands.", "The gap in r²SCAN+U may be too narrow, but a U on Mo or W can also open a gap in a crystal that is really a metal.", "r²SCAN+U can choose the wrong magnetic order, or give one to a crystal that really has none.", "A U can give moments to a compound with one d electron that really has none, as it does the metal SrVO₃, and VO₂, whose ions really pair.", "With a U, an order of the d orbitals can distort a crystal far more than it really does."], "caution": "Some of these results are doubtful; see the notes after them.", "values": {"formation_energy_eV_per_atom": -2.26, "energy_above_hull_meV_per_atom": 25, "band_gap_eV": 1.08, "gap_is_direct": false, "least_direct_gap_eV": 1.15, "density_g_per_cm3": 3.33, "volume_Å3_per_atom": 17.07, "magnetic_order": "antiferromagnetic", "kind_of_order_is_decided_in_this_method": true, "net_moment_μB_per_formula_unit": 0.0, "dimensions_of_bonding": 3, "is_polar": false, "nearest_neighbours_Å": {"V–O": 1.61, "Mo–O": 1.89, "Rb–O": 2.99}, "neighbours": {"Rb": "10 O at 2.99 to 3.39 Å [2 more O at 4.04 Å]", "V": "4 O at 1.61 to 1.80 Å [VO₄ tetrahedron, uneven bonds]", "Mo": "6 O (2 at 1.89, 2 at 1.97 and 2 at 1.98 Å) [MoO₆ octahedron]", "O1": "1 V at 1.71 Å and 1 Mo at 1.97 Å (V–O–Mo 157°)", "O2 and O3": "1 V at 1.74 to 1.80 Å, 1 Mo at 1.89 to 1.98 Å (V–O–Mo 141 to 143°) and 1 Rb at 2.99 to 3.00 Å", "O4": "1 V at 1.61 Å and 3 Rb (1 at 3.07, 1 at 3.29 and 1 at 3.39 Å)"}, "shortest_distances_of_other_pairs_Å": {"V–Mo": 3.49, "Rb–V": 3.81}, "lowest_mixture_of_other_formulas": [{"formula": "VMoO5", "space_group": "P4/n", "share_of_atoms": 0.424, "formation_energy_eV_per_atom": -2.167, "structure_is_from": "our own calculations"}, {"formula": "Rb2V3O8", "space_group": "P4bm", "share_of_atoms": 0.295, "formation_energy_eV_per_atom": -2.46, "structure_is_from": "the Materials Project"}, {"formula": "Rb3V5O14", "space_group": "P31m", "share_of_atoms": 0.167, "formation_energy_eV_per_atom": -2.413, "structure_is_from": "the Materials Project"}, {"formula": "Rb2Mo3O10", "space_group": "C2/c", "share_of_atoms": 0.114, "formation_energy_eV_per_atom": -2.081, "structure_is_from": "the Materials Project"}], "energy_above_that_mixture_meV_per_atom": 25}, "structure": {"cell": {"a": 5.348, "b": 5.364, "c": 8.011, "alpha": 86.96, "beta": 87.76, "gamma": 63.2}, "sites": [["Rb", "1a", 0, 0, 0], ["V", "2i", 0.3608, 0.3657, 0.2974], ["Mo", "1b", 0, 0, 0.5], ["O", "2i", 0.2049, 0.2163, 0.4314], ["O", "2i", 0.2204, 0.721, 0.3321], ["O", "2i", 0.2685, 0.8015, 0.6655], ["O", "2i", 0.3098, 0.3284, 0.105]], "relaxed_in": "r²SCAN+U (U = 1 eV on V and 2.7 eV on Mo)", "before_relaxation": {"source": "a calculated one from the Alexandria database", "space_group": "P-3m1", "cell": {"a": 5.657, "c": 7.902}, "sites": [["Rb", "1a", 0, 0, 0], ["V", "2d", "1/3", "2/3", 0.2792], ["Mo", "1b", 0, 0, 0.5], ["O", "2d", "1/3", "2/3", 0.0705], ["O", "6i", 0.1619, 0.8381, 0.3525]]}}, "notes_on_the_results": {"notes": ["The hull is built from a list of measured and predicted phases of these elements, in the same method. Most of those were relaxed by a learned potential and then loosely by DFT, which in a few left the potential's cell as it was. Where a further search of such a phase's structure and magnetic order ended lower and lowers the hull, that result counts.", "The crystal's relaxation began in space group P-3m1 with 12 atoms in the primitive cell, and didn't keep that symmetry.", "Through its 4 O, V shares corners with 3 Mo. Through its 6 O, Mo shares corners with 6 V. That count leaves out Rb.", "Occupations of the d shells' natural orbitals, out of 1 for each spin, with U = 2.7 eV on Mo and 1 eV on V: V, majority 0.37, 0.35, 0.33, 0.31, 0.27 and minority 0.38, 0.34, 0.33, 0.31, 0.27; Mo, majority 0.92, 0.40, 0.37, 0.34, 0.32 and minority 0.38, 0.36, 0.29, 0.28, 0.21.", "The electrons with a U may settle in several states, and this is the lowest that a search found in this cell. The orbitals with a U have less symmetry than the starting structure, and the atoms were free to follow."]}, "run_times": {"relaxation_and_ground_state": ["The learned potential PET-OMat, first guess at the structure, which DFT may not use (12 atoms): 7 s on 4 vCPUs (Intel Xeon).", "r²SCAN+U single point (12 atoms, 48 k-points, spin-polarised): 20 s on 4 vCPUs (Intel Xeon).", "r²SCAN+U search for the lowest filling of the orbitals, 4 runs (spin-polarised, light settings): from 29 s (24 atoms, 8 k-points) to 5.8 min (12 atoms, 18 k-points) on 4 vCPUs (Intel Xeon), summing to 12 min.", "r²SCAN+U single point, 16 runs: from 10 s (12 atoms, 84 k-points, light settings) to 38 s (12 atoms, 48 k-points, spin-polarised) on 4 vCPUs (Intel Xeon), summing to 5.5 min.", "r²SCAN+U single point, 31 runs (spin-polarised): from 4 s (12 atoms, 144 k-points, light settings) to 38 s (24 atoms, 54 k-points, light settings) on 16 vCPUs, summing to 9.8 min.", "r²SCAN+U relaxation, 21 runs: from 14 s (12 atoms, 224 k-points, spin-polarised, 2 steps) to 2.2 min (24 atoms, 45 k-points, spin-polarised, 12 steps) on 16 vCPUs, summing to 17 min.", "r²SCAN+U single point with band energies, 3 runs (24 atoms, 90 k-points, spin-polarised): from 31 s (bands at 15 k-points) to 80 s (bands at 113 k-points) on 16 vCPUs (Intel Xeon), summing to 2.5 min.", "Together these used 9.0 vCPU-hours."]}}